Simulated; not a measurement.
{"formula": "TlHg2InBr8", "space_group": "P-1", "property": "relaxed structure and formation energy", "method": {"name": "r²SCAN+rVV10", "program": "our DFT code"}, "notes": ["The values with spin–orbit coupling rest on a further run, with no atom moved. All the others leave it out. In our tests on six compounds, our DFT code and VASP differed by 0.01 eV per atom on average in the coupling's effect on the formation energy.", "The hull is built from a list of measured and predicted phases of these elements, in the same method. Most of those were relaxed by a learned potential and then loosely by DFT, which in a few left the potential's cell as it was.", "Without spin–orbit coupling, which lowers free atoms of Tl, Pb, Bi and Po, the cohesive energy is too high.", "A label such as Br1 counts that element's sites, in the structure's order.", "Our list of phases has no other structure of this formula, so none was compared.", "Without spin–orbit coupling, the gap in r²SCAN+rVV10 of a halide of Tl or Pb is typically about 10% too narrow."], "caution": "Some of these results are doubtful; see the notes after them.", "structure": {"cell": {"a": 6.727, "b": 6.934, "c": 9.18, "alpha": 112.61, "beta": 92.18, "gamma": 99.66}, "sites": [["Tl", "1a", 0, 0, 0], ["Hg", "2i", 0.4972, 0.2461, 0.7887], ["In", "1b", 0, 0, 0.5], ["Br", "2i", 0.081, 0.7082, 0.2166], ["Br", "2i", 0.164, 0.81, 0.6545], ["Br", "2i", 0.3668, 0.2542, 0.5255], ["Br", "2i", 0.4772, 0.2737, 0.0717]], "relaxed_in": "r²SCAN+rVV10", "before_relaxation": {"source": "a calculated one from the Alexandria database", "space_group": "P-1", "cell": {"a": 6.904, "b": 7.796, "c": 9.404, "alpha": 111.2, "beta": 91.82, "gamma": 96.04}, "sites": [["Tl", "1a", 0, 0, 0], ["Hg", "2i", 0.455, 0.2701, 0.7942], ["In", "1b", 0, 0, 0.5], ["Br", "2i", 0.153, 0.7867, 0.2319], ["Br", "2i", 0.2156, 0.8701, 0.6648], ["Br", "2i", 0.2928, 0.2964, 0.5516], ["Br", "2i", 0.4197, 0.2945, 0.0728]]}}, "values": {"formation_energy_eV_per_atom": -0.731, "energy_above_hull_meV_per_atom": 42, "cohesive_energy_eV_per_atom": 2.26, "band_gap_eV": 2.09, "gap_is_direct": false, "least_direct_gap_eV": 2.47, "density_g_per_cm3": 5.83, "volume_Å3_per_atom": 32.27, "magnetic_order": "none", "formation_energy_with_spin_orbit_eV_per_atom": -0.713, "band_gap_with_spin_orbit_eV": 2.07, "least_direct_gap_with_spin_orbit_eV": 2.43, "dimensions_of_bonding": 3, "is_polar": false, "nearest_neighbours_Å": {"Hg–Br": 2.54, "In–Br": 2.6, "Tl–Br": 3.25}, "neighbours": {"Tl": "6 Br (2 at 3.25, 2 at 3.34 and 2 at 3.42 Å)", "Hg": "5 Br at 2.54 to 3.22 Å [2 more Br at 3.84 to 3.95 Å]", "In": "6 Br (2 at 2.60, 2 at 2.73 and 2 at 2.75 Å) [InBr₆ octahedron]", "Br1": "1 In at 2.75 Å, 1 Hg at 2.81 Å (In–Br–Hg 109°) and 1 Tl at 3.42 Å", "Br2": "1 In at 2.60 Å, 1 Hg at 3.22 Å and 1 Tl at 3.25 Å", "Br3": "1 Hg at 2.56 Å and 1 In at 2.73 Å (Hg–Br–In 94°)", "Br4": "2 Hg at 2.54 and 3.04 Å and 1 Tl at 3.34 Å"}, "shortest_distances_of_other_pairs_Å": {"Hg–In": 3.88}, "lowest_mixture_of_other_formulas": [{"formula": "TlHgBr3", "space_group": "Pnma", "share_of_atoms": 0.417, "formation_energy_eV_per_atom": -0.725, "structure_is_by_analogy": true}, {"formula": "InBr3", "space_group": "C2/m", "share_of_atoms": 0.333, "formation_energy_eV_per_atom": -1.007, "structure_is_from": "the Materials Project"}, {"formula": "HgBr2", "space_group": "Cmc2_1", "share_of_atoms": 0.25, "formation_energy_eV_per_atom": -0.542, "structure_is_from": "the Materials Project"}], "energy_above_that_mixture_meV_per_atom": 42}, "notes_on_the_results": {"notes": ["DFT reaches this structure both by itself and after a learned potential has taken the relaxation's first steps. No distortion of lower symmetry was looked for, except any that an order of spins or orbitals brings, so the crystal may be unstable against one.", "The crystal's relaxation moved far from the starting structure.", "Through its 6 Br, Tl shares edges with 2 Hg and 2 In, and corners with 4 Hg. Through its 5 Br, Hg shares edges with 1 Tl, 1 Hg and 1 In, and corners with 2 Tl and 1 In. Through its 6 Br, In shares edges with 2 Tl and 2 Hg, and corners with 2 Hg.", "The strongest bonds, judged by their lengths, form a three-dimensional network, which would be layers without the Hg–Br bonds of 3.04 Å or more.", "The formation energy is relative to hcp Tl, solid Hg, fcc In and solid Br₂.", "No moments survive from a start with parallel spins.", "The band gap is indirect, from a point near k = (0.08, 0.17, −0.47) to Γ. The least direct gap lies at a point near k = (0.08, 0.01, −0.15). Here k is in the reciprocal axes of the conventional cell."], "on_the_method": {"known_error": "On compounds with a large volume per atom in our tests, it missed measured formation enthalpies by 0.06 eV per atom and volumes by 1.7% on average. Its competing phases and elements may have used any of our builds. Put on one zero, their energies agreed within 0.13 meV per atom in nine of ten, but about one magnetic run in fifty ended in another state."}}, "run_times": {"relaxation_and_ground_state": ["The learned potential PET-MAD, first guess at the structure, which DFT may not use (12 atoms): 11 s on 4 vCPUs (Intel Xeon).", "Our DFT code, r²SCAN+rVV10 single point, 2 runs (12 atoms, 24 k-points, spin-polarised): 10 to 12 s each on 16 vCPUs (Intel Xeon).", "Our DFT code, r²SCAN+rVV10 single point (12 atoms, 18 k-points): 12 s on 4 vCPUs (Intel Xeon).", "Our DFT code, r²SCAN+rVV10 relaxation, 4 runs (12 atoms): from 15 s (18 k-points, 9 steps) to 33 s (24 k-points, 11 steps) on 16 vCPUs (Intel Xeon), summing to 90 s.", "Our DFT code, r²SCAN+rVV10 single point with band energies, 4 runs (12 atoms, 32 k-points): from 9 s (bands at 15 k-points) to 14 s (bands at 30 k-points) on 16 vCPUs (Intel Xeon), summing to 47 s.", "Our DFT code, r²SCAN+rVV10+SOC single point with band energies (12 atoms, 18 k-points, bands at 14 k-points): 14 s on 16 vCPUs (Intel Xeon).", "Together these used 48 vCPU-minutes."]}}